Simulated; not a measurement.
{"formula": "Sc6RhAl5", "space_group": "Cmmm", "property": "relaxed structure and formation energy", "method": {"name": "r²SCAN", "program": "dft", "known_error": "On alloys and other crystals with few anions or none in our tests, it missed measured formation enthalpies by 0.05 eV per atom and volumes by 1.5% on average. Its competing phases and elements may have used any of our builds. Put on one zero, their energies agreed within 0.13 meV per atom in nine of ten, but about one magnetic run in fifty ended in another state."}, "notes": ["A learned potential took the relaxation's first steps, and DFT finished it. No distortion of lower symmetry was looked for, except any that an order of spins or orbitals brings, so the crystal may be unstable against one.", "The hull is built from a list of measured and predicted phases of these elements, in the same method. Most of those were relaxed by a learned potential and then loosely by DFT, which in a few left the potential's cell as it was.", "In our tests the cohesive energies of 22 transition metals missed by 0.4 eV per atom on average, and a compound carries its elements' errors in proportion.", "The states at the Fermi level are averaged over about 0.1 eV.", "A label such as Sc1 counts that element's sites, in the structure's order.", "The formation energy is relative to hcp Sc (ferromagnetic in r²SCAN, unlike the real metal; the moments lower that metal by about 40 meV per Sc atom), fcc Rh and fcc Al.", "Our list of phases has no other structure of this formula, so none was compared."], "structure": {"cell": {"a": 4.756, "b": 14.252, "c": 6.651}, "sites": [["Sc", "4k", 0, 0, 0.2452], ["Sc", "8n", 0, 0.3376, 0.2449], ["Rh", "2b", 0.5, 0, 0], ["Al", "2c", 0.5, 0, 0.5], ["Al", "4i", 0, 0.1676, 0], ["Al", "4j", 0, 0.1706, 0.5]], "relaxed_in": "r²SCAN", "before_relaxation": {"source": "a calculated one from the Alexandria database", "space_group": "Cmmm", "cell": {"a": 4.77, "b": 14.302, "c": 6.648}, "sites": [["Sc", "4k", 0, 0, 0.2458], ["Sc", "8n", 0, 0.3371, 0.2455], ["Rh", "2b", 0.5, 0, 0], ["Al", "2c", 0.5, 0, 0.5], ["Al", "4i", 0, 0.1673, 0], ["Al", "4j", 0, 0.1701, 0.5]]}}, "values": {"formation_energy_eV_per_atom": -0.556, "energy_above_hull_meV_per_atom": 41, "cohesive_energy_eV_per_atom": 4.52, "band_gap_eV": 0.0, "states_at_fermi_level_per_eV_per_atom": 0.35, "unenhanced_sommerfeld_coefficient_mJ_per_K2_per_mol_of_atoms": 0.82, "density_g_per_cm3": 3.74, "volume_Å3_per_atom": 18.79, "magnetic_order": "none", "dimensions_of_bonding": 3, "is_polar": false, "nearest_neighbours_Å": {"Sc–Rh": 2.83, "Sc–Al": 2.87}, "neighbours": {"Sc1": "2 Rh at 2.88 Å, 6 Al (2 at 2.89, 2 at 2.92 and 2 at 2.96 Å) and 6 Sc (1 at 3.26, 4 at 3.32 and 1 at 3.39 Å)", "Sc2": "1 Rh at 2.83 Å, 7 Al (1 at 2.87, 2 at 2.88 and 4 at 2.92 Å) and 6 Sc at 3.26 to 3.45 Å", "Rh": "8 Sc (4 at 2.83 and 4 at 2.88 Å) and 6 Al (2 at 3.33 and 4 at 3.37 Å)", "Al1": "8 Sc (4 at 2.87 and 4 at 2.92 Å) and 2 Rh at 3.33 Å", "Al2": "8 Sc (4 at 2.88, 2 at 2.89 and 2 at 2.92 Å), 4 Al (2 at 3.33 and 2 at 3.34 Å) and 2 Rh at 3.37 Å", "Al3": "8 Sc (6 at 2.92 and 2 at 2.96 Å) and 6 Al (2 at 3.28, 2 at 3.33 and 2 at 3.40 Å)"}, "lowest_mixture_of_other_formulas": [{"formula": "Sc2Al", "space_group": "P6_3/mmc", "share_of_atoms": 0.5, "formation_energy_eV_per_atom": -0.376, "structure_is_from": "the Materials Project"}, {"formula": "Sc2RhAl3", "space_group": "P6_3/mmc", "share_of_atoms": 0.5, "formation_energy_eV_per_atom": -0.818, "structure_is_from": "OQMD"}], "energy_above_that_mixture_meV_per_atom": 41}, "notes_on_the_results": {"notes": ["The relaxed crystal is itself among the listed phases, one from Alexandria.", "No lower state came from starting with parallel or opposed spins."]}, "run_times": {"relaxation_and_ground_state": ["The learned potential PET-MAD, first guess at the structure, which DFT may not use (12 atoms): 15 s on 4 vCPUs (AMD EPYC).", "r²SCAN single point, 8 runs (12 atoms): from 10 s (144 k-points, light settings) to 22 s (384 k-points) on 4 vCPUs (AMD EPYC), summing to 2.0 min.", "r²SCAN single point, 4 runs (24 atoms, spin-polarised, light settings): from 14 s (80 k-points) to 21 s (96 k-points) on 16 vCPUs (AMD EPYC), summing to 69 s.", "r²SCAN relaxation (12 atoms, 162 k-points, 5 steps): 9 s on 16 vCPUs (AMD EPYC).", "r²SCAN single point with band energies (12 atoms, 192 k-points, bands at 190 k-points): 9 s on 16 vCPUs (AMD EPYC).", "Together these used 32 vCPU-minutes."]}}